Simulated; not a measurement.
{"formula": "Sm2US5", "space_group": "Pnma", "property": "electric field gradients and quadrupole couplings", "method": {"name": "r²SCAN", "program": "our DFT code", "known_error": "In our tests on 74 crystals, none a known magnet or with a U, 83 quadrupole couplings lay typically 10% from the measured ones, but small ones can be far off, and in four salts with nearly degenerate d orbitals Fe's Mössbauer splittings were mostly 1.6 to 3 times too large."}, "notes": ["The gradients are for atoms at rest. Vzz is the tensor's principal value of largest size. A coupling is the size of eQVzz/h, for the isotope's tabulated quadrupole moment Q (Stone, IAEA, INDC(NDS)-0833, 2021). A site's number counts its element's sites in the structure's order.", "Spin–orbit coupling is left out, which can move the gradients at and beside U. In our tests it moved some heavy elements' by next to nothing, and Bi's in Bi₂Se₃ by over half.", "The gradients are those of the magnetic state, whose order, uneven filling of the orbitals or slight distortion can give a site a gradient or an asymmetry that the structure's symmetry forbids. Where it makes a site's atoms differ, the largest is given. An NQR line leaves out the hyperfine field of that order, which would split it.", "Any hyperfine field from the 4f moments of Sm is left out.", "The remaining notes are on the crystal's structure and ground state.", "Sm is calculated as trivalent, with its 4f electrons held in the core, so their moment and levels are left out. Its PAW file is pslibrary's, regenerated with an added f projector that was set by agreement with VASP.", "Sm's empty 4f level may really lie below the conduction band, and narrow the gap.", "A partly filled 5f shell has several states in r²SCAN, and a calculation can end in one that is up to 0.1 eV per atom above the lowest, with another gap and another ranking of the magnetic orders.", "The ground state's moments on uranium are the spins alone, without the orbital moments that spin–orbit coupling brings. The real moments on uranium, and their order, may be quite different, or they may vanish.", "r²SCAN puts the filled 5f levels of uranium too high and the empty ones too low, so the real gap may be much wider than r²SCAN's.", "The ground state's band edges weren't searched for again with spin–orbit coupling, so its gap with that may be too wide. The ground state's two gaps alone don't show whether spin–orbit coupling has inverted the bands.", "With spin–orbit coupling a gap in r²SCAN is usually too narrow, unless the bands are inverted, so it needn't be nearer the real one than the gap without.", "The ground state's values with spin–orbit coupling are our DFT code's without it, plus the changes that VASP finds in r²SCAN, since our DFT code can't add it with our PAW files that hold 4f electrons in the core.", "r²SCAN can choose the wrong magnetic order, or give one to a crystal that really has none."], "caution": "The crystal's structure or ground state is in some doubt; see the notes after the results.", "structure": {"cell": {"a": 11.834, "b": 8.061, "c": 7.486}, "sites": [["Sm", "8d", 0.1779, 0.0006, 0.0181], ["U", "4c", 0.4893, 0.25, 0.0749], ["S", "4c", 0.2153, 0.25, 0.2993], ["S", "4c", 0.3148, 0.25, 0.8272], ["S", "4c", 0.4995, 0.25, 0.4585], ["S", "8d", 0.0982, 0.0425, 0.6605]], "relaxed_in": "r²SCAN", "starting_structure": "a calculated one from the Materials Project"}, "values": {"sites": {"Sm": {"Vzz_1e21_V_per_m2": null}, "U": {"Vzz_1e21_V_per_m2": null}, "S1": {"Vzz_1e21_V_per_m2": 2.58, "asymmetry": 0.61, "Vzz_axis": "along b", "isotope": "33S", "quadrupole_coupling_size_MHz": 4.32, "highest_NQR_line_MHz": 2.29}, "S2": {"Vzz_1e21_V_per_m2": -2.83, "asymmetry": 0.18, "Vzz_axis": "at 24° to its shortest bond (to U)", "isotope": "33S", "quadrupole_coupling_size_MHz": 4.75, "highest_NQR_line_MHz": 2.39}, "S3": {"Vzz_1e21_V_per_m2": -3.19, "asymmetry": 0.39, "Vzz_axis": "towards a neighbouring U", "isotope": "33S", "quadrupole_coupling_size_MHz": 5.36, "highest_NQR_line_MHz": 2.74}, "S4": {"Vzz_1e21_V_per_m2": -2.87, "asymmetry": 0.28, "Vzz_axis": "at 13° to its shortest bond (to U)", "isotope": "33S", "quadrupole_coupling_size_MHz": 4.82, "highest_NQR_line_MHz": 2.44}}}, "ground_state": {"method": "r²SCAN", "program": "our DFT code", "energy_above_hull_meV_per_atom": 0, "magnetic_order_without_4f_moments": "ferromagnetic", "kind_of_order_is_decided_in_this_method": false}, "notes_on_the_results": {"notes": ["In 10²¹ V/m², Vzz comes out as +7.56 (asymmetry 0.62) at Sm. That isn't given as a value, since the 4f electrons are frozen as a round shell, which leaves out their own gradient.", "In 10²¹ V/m², Vzz comes out as +15.7 (asymmetry 0.53) at U. That isn't given as a value, since the f shell may be partly filled, and this calculation can't be relied on for which of its orbitals are filled.", "By Löwdin's projections, S2's p orbital along the axis of Vzz holds 1.58 electrons, and the two across it 1.57 each on average; S3's p orbital along the axis of Vzz holds 1.61 electrons, and the two across it 1.57 each on average; S4's p orbital along the axis of Vzz holds 1.53 electrons, and the two across it 1.52 each on average. These counts move charge from anions to cations, so they compare only between sites with like neighbours, and to about 0.03 electron. In our tests an imbalance of under 0.2 electron followed the gradient poorly.", "The remaining notes are on the crystal's structure and ground state.", "The magnetic order is undecided, since the lowest states are too close to rank with confidence.", "The gap depends on the order: in r²SCAN and on the same k-points, another state, with opposed spins and no net moment, has a gap that is 0.10 eV wider."]}, "run_times": {"this_property": ["Our DFT code, r²SCAN single point with electric field gradients (32 atoms, 72 k-points, spin-polarised): 2.6 min on 16 vCPUs (AMD EPYC).", "Our DFT code, r²SCAN single point (32 atoms, 72 k-points, spin-polarised): 2.6 min on 16 vCPUs (AMD EPYC).", "Together these used 84 vCPU-minutes."]}}